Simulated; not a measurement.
{"formula": "Li3VO4·8H2O", "space_group": "P1", "property": "surface energy and band edges", "of": {"face": "(0 1 -1)", "terminations": ["half a plane of H, with O at 0.57 Å beneath it as cut", "half a plane of H, with O at 0.29 Å and 2 H at 0.46 Å beneath it as cut"]}, "method": {"name": "r²SCAN+rVV10 on a slab", "program": "dft"}, "notes": ["The cut leaves half of one plane on each side, and a face that ends in a whole plane can have very different values.", "The cut breaks 3.5 Li–O (1.92 to 1.95 Å) bonds per nm², besides 5.2 O–H (1.65 to 1.70 Å) contacts and 1.7 H···O (1.68 Å) hydrogen bonds, for the two new faces together.", "The slab's two sides differ, so its energy and stress are their means, and any pair of numbers is in the order of the terminations.", "The slab is bare and stoichiometric. A learned potential (PET-OMat) chose its cut.", "The remaining notes are on the crystal's structure and ground state.", "In a chromate or an alkali metal's vanadate, the gap in r²SCAN+rVV10 can be too wide, as four were by 15 to 23% in our tests."], "caution": "Some of these results are doubtful; see the notes after them.", "values": {"mean_surface_energy_J_per_m2": null, "ionisation_energy_eV": null, "electron_affinity_eV": null}, "structure": {"cell": {"a": 5.859, "b": 6.448, "c": 7.229, "alpha": 88.92, "beta": 89.54, "gamma": 88.95}, "sites": [["Li", "1a", 0, 0, 0], ["Li", "1a", 0.0929, 0.6165, 0.4833], ["Li", "1a", 0.5005, 0.1096, 0.7679], ["V", "1a", 0.5861, 0.4913, 0.2692], ["O", "1a", 0.0109, 0.4978, 0.7251], ["O", "1a", 0.0135, 0.911, 0.4967], ["O", "1a", 0.0862, 0.1641, 0.2063], ["O", "1a", 0.0871, 0.7135, 0.0332], ["O", "1a", 0.166, 0.1067, 0.7874], ["O", "1a", 0.4223, 0.5956, 0.4433], ["O", "1a", 0.523, 0.6169, 0.0643], ["O", "1a", 0.523, 0.2338, 0.25], ["O", "1a", 0.5633, 0.9733, 0.5354], ["O", "1a", 0.5668, 0.4042, 0.7547], ["O", "1a", 0.6655, -0.0041, 0.9816], ["O", "1a", 0.8719, 0.5117, 0.3106], ["H", "1a", 0.0373, 0.5794, 0.8374], ["H", "1a", 0.0469, 0.9996, 0.3866], ["H", "1a", 0.1147, 0.0334, 0.6757], ["H", "1a", 0.1188, 0.2533, 0.7661], ["H", "1a", 0.2513, 0.1968, 0.2172], ["H", "1a", 0.2521, 0.6789, 0.0523], ["H", "1a", 0.4992, 0.482, 0.6482], ["H", "1a", 0.4997, 0.8379, 0.5005], ["H", "1a", 0.538, 0.486, 0.8683], ["H", "1a", 0.541, 0.0693, 0.4269], ["H", "1a", 0.6115, 0.0846, 0.086], ["H", "1a", 0.6153, 0.8529, 0.0143], ["H", "1a", 0.8461, 0.9268, 0.5139], ["H", "1a", 0.8467, 0.4645, 0.73], ["H", "1a", 1.0018, 0.2916, 0.2442], ["H", "1a", 1.0032, 0.6399, 0.1337]], "relaxed_in": "r²SCAN+rVV10", "starting_structure": "a calculated one from the Materials Project", "slab": {"atoms": 160, "thickness_A": 23.8, "surface_cell": {"a": 5.86, "b": 9.78, "gamma": 91.0}}}, "ground_state": {"method": "r²SCAN+rVV10", "program": "dft", "energy_above_hull_meV_per_atom": 0, "magnetic_order": "none"}, "notes_on_the_results": {"notes": ["As cut, the slab has an electric field inside, from a polar cut or from charge that passes between its sides, and it wasn't relaxed. Another termination of this face needn't have one. Such a field tilts a slab's levels, and makes its energy depend on its thickness. So its figures are unreliable, and none is given as a value."], "on_the_method": {"known_error": "None applies, since it gives no value."}}, "run_times": {"this_property": ["The learned potential PET-OMat, first guess at the structure, which DFT may not use (32 atoms): 19 s on 4 vCPUs (AMD EPYC).", "The learned potential PET-OMat, screening and relaxations of candidate slabs, 6 runs (at most 128 atoms): from 5.9 min (1 face) to 17 min (15 faces) on 16 vCPUs, summing to 60 min.", "r²SCAN+rVV10 single point, 28 runs: from 9 s (32 atoms, 48 k-points) to 6.2 min (192 atoms, 45 k-points, cell with vacuum) on 16 vCPUs (AMD EPYC), summing to 42 min.", "r²SCAN+rVV10 single point with band energies, 2 runs (32 atoms, bands at 1 k-point): 7 s (36 k-points) and 7 s (24 k-points) on 16 vCPUs (AMD EPYC).", "HSE06 single point with band energies (32 atoms, 24 k-points, bands at 7 k-points): 34 s on 16 vCPUs (AMD EPYC).", "Together these used 27 vCPU-hours.", "These runs were for 8 cuts of its faces together."]}}